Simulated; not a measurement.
{"formula": "Mn5Si3", "space_group": "P6_3/mcm", "property": "relaxed structure and ground state", "method": {"name": "PBE", "program": "dft", "in_general": "The crystal is relaxed with density functional theory in a plane-wave PAW code, using PBE, a GGA functional, with spin. DFT starts from a learned potential's guess (PET-MAD or PET-OMat) where that lies near the starting structure, and from the starting structure too where the guess goes far. A few collinear magnetic orders are tried wherever a moment survives, and the relaxation keeps the starting symmetry unless such an order lowers it. All this is at 0 K, for perfectly ordered crystals, without zero-point energy, spin–orbit coupling, a Hubbard U or long-range dispersion forces."}, "structure": {"cell": {"a": 6.778, "c": 4.641}, "sites": [["Mn", "4d", "1/3", "2/3", 0], ["Mn", "6g", 0.2341, 0, 0.25], ["Si", "6g", 0.6027, 0, 0.25]], "relaxed_in": "PBE", "starting_structure": "a measured one from the Crystallography Open Database", "before_relaxation": {"space_group": "P6_3/mcm", "cell": {"a": 6.91, "c": 4.814}, "sites": [["Mn", "4d", "1/3", "2/3", 0], ["Mn", "6g", 0.2358, 0, 0.25], ["Si", "6g", 0.5992, 0, 0.25]]}}, "values": {"volume_Å3_per_atom": 11.54, "density_g_per_cm3": 6.46, "formation_energy_eV_per_atom": -0.331, "band_gap_eV": 0.0, "magnetic_order": "antiferromagnetic", "net_spin_moment_μB_per_formula_unit": 0.0, "largest_atomic_spin_moment_μB": 2.65}, "measured": ["Measured at an unlisted temperature: a = 6.910 Å and c = 4.814 Å (Acta Chemica Scandinavica, 1960; COD 9016260). The relaxed volume is 7.2% smaller. In the measured cell, the relaxed fractional coordinates put every atom within 0.03 Å of its measured place."], "notes_on_the_results": {"notes": ["Relaxed Mn₅Si₃: space group P6_3/mcm, 16 atoms in the primitive cell, 11.54 Å³ per atom, 6.46 g/cm³", "Neighbours: Mn1 has 8 Mn (2 at 2.32 and 6 at 2.90 Å) and 6 Si at 2.38 Å. Mn2 has 5 Si (2 at 2.34, 1 at 2.50 and 2 at 2.57 Å) and 10 Mn (2 at 2.75, 4 at 2.81 and 4 at 2.90 Å). Si has 9 Mn at 2.34 to 2.57 Å and 2 Si at 2.71 Å.", "Formation energy: −0.331 eV per atom, from α-Mn (space group I-43m, taken as ferrimagnetic, unlike the real metal) and Si (space group Fd-3m).", "Magnetism: antiferromagnetic, with no net moment. Spins are opposed in 2/3 of the Mn2–Mn2 pairs at 2.75 Å and in 2/3 at 2.81 Å. The spins form alternating (100) layers, 1.4 to 3.1 Å apart. The moments within atomic spheres, whose radii are about 0.4 of each atom's shortest bond and so grow with it, are Mn1 ±0.17; Mn2 ±2.65 and ±0.93 μB.", "This is the lowest state found from 61 collinear starts. On the structure relaxed from parallel spins, rougher runs with fewer k-points give the states these energies in meV per magnetic atom, by the share of pairs that are opposed: 2/3 of Mn2–Mn2 at 2.74 Å, 2/3 at 2.79 Å and 2/3 at 4.24 Å (1.1 to 1.9 μB on only 3/5 of the Mn), −39; all of Mn2–Mn2 at 2.74 Å, all at 2.79 Å and none at 4.24 Å (1.7 μB on only 2/5 of the Mn), −34; 2/3 of Mn2–Mn2 at 2.74 Å, 2/3 at 2.79 Å and none at 4.24 Å (1.1 to 1.8 μB on only 3/5 of the Mn), −34; parallel (0.3 to 0.6 μB on Mn), 0. The order that ends lowest has 2/3 of Mn2–Mn2 at 2.74 Å, 2/3 at 2.79 Å, 1/3 of Mn1–Mn2 at 2.87 Å and 2/3 of Mn2–Mn2 at 4.24 Å opposed. With each relaxed and with the full k-points, this state lies 32 meV per magnetic atom below parallel spins. The list leaves out further states, from −34 up. The atoms that count as magnetic here are 3/5 of the Mn.", "This order strains the crystal by up to 0.9% and shifts atoms by up to 0.08 Å, which is averaged out in the structure above.", "Band gap (PBE): none, so it is a metal. The density of states at the Fermi level, averaged over about 0.1 eV, is 0.93 per eV per atom."]}, "run_times": {"this_calculation": ["PBE single point, 32 runs (16 atoms): from 5 s (216 k-points, light settings) to 77 s (216 k-points, spin-polarised, light settings) on 4 vCPUs, summing to 18 min.", "PBE single point, 28 runs (spin-polarised): from 7 s (16 atoms, 704 k-points) to 85 s (32 atoms, 352 k-points) on 16 vCPUs, summing to 11 min.", "PBE relaxation, 6 runs (spin-polarised): from 15 s (16 atoms, 288 k-points, 7 steps) to 55 s (16 atoms, 288 k-points, 12 steps) on 16 vCPUs, summing to 3.2 min.", "PBE single point, 10 runs (spin-polarised, light settings): from 43 s (32 atoms, 144 k-points) to 6.8 min (16 atoms, 216 k-points) on 16 vCPUs, summing to 31 min.", "PBE single point, with its SCF unconverged, 2 runs (16 atoms, 216 k-points, spin-polarised, light settings): 9.4 to 9.6 min each on 4 vCPUs (Intel Xeon).", "PBE single point with band energies (32 atoms, 352 k-points, bands at 130 k-points, spin-polarised): 69 s on 16 vCPUs (AMD EPYC).", "Together these used 15 vCPU-hours."]}}